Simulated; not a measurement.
{"formula": "AgTe", "space_group": "C2/m", "property": "orbital make-up of the electronic states", "method": {"name": "r²SCAN+rVV10, with Löwdin's projections of the states", "program": "our DFT code", "known_error": "In our tests on 61 crystals, our DFT code and VASP agreed within 0.05 eV on a centre and 1 point on a share nine times in ten, but another choice of orbitals often changes a share by 10 to 60% of itself, and typically moves a centre by 0.1 eV, or by 0.3 for an early metal's d and 0.7 for a metal's p."}, "notes": ["Our DFT code projects the states on free atoms' orbitals, made orthogonal by Löwdin's method, and our own script averages over energy, so counts and shares are approximate.", "A shell's centre is the mean energy of the middle 80% of its filled states, over all its element's atoms, and its marks are the means around their 10% and 90% points. Its count includes its share of the bonds, so a formally empty shell has one too.", "Energies are from the Fermi level, and states are counted down to −12 eV, or −17 for Te 5s and Te 5p. A shell may have gaps between its marks, so its centre is a mean and needn't be a level. Weight in a distant band can pull a mark far out, and the centre too.", "Densities of states are of both spins, and are converged to about 5%, except beside narrow peaks and in dips. Those at the Fermi level are averaged over about 0.1 eV, so beside a steep edge they take in its tail.", "The rest of the states lies in shells that aren't named, such as most elements' outer s, or in no orbital, as between the atoms. Most metals' empty p shells aren't projected on, so their neighbours' counts and shares take in part of that weight.", "These states are calculated without spin–orbit coupling, which would split Te 5p."], "structure": {"cell": {"a": 12.631, "b": 4.036, "c": 4.132, "beta": 105.54}, "sites": [["Ag", "4i", 0.1667, 0, 0.0213], ["Te", "4i", 0.3862, 0, 0.5154]], "relaxed_in": "r²SCAN+rVV10", "starting_structure": "a calculated one from the Alexandria database"}, "values": {"filled_shells": {"Ag 4d": {"electrons_per_atom": 9.8, "centre_eV": -4.7, "lower_mark_eV": -5.6, "upper_mark_eV": -3.4}, "Te 5s": {"electrons_per_atom": 1.9, "centre_eV": -11.72, "lower_mark_eV": -12.8, "upper_mark_eV": -6.9}, "Te 5p": {"electrons_per_atom": 4.4, "centre_eV": -3.33, "lower_mark_eV": -5.9, "upper_mark_eV": -0.8}}, "states_at_the_fermi_level_per_eV_per_atom": 0.32, "mean_states_per_eV_per_atom_in_ranges_from_the_fermi_level": {"−1.5 to 0 eV": 0.41, "−0.3 to 0 eV": 0.3, "0 to 0.3 eV": 0.37, "0 to 1.5 eV": 0.34}, "shares_at_the_fermi_level_percent": {"Te 5p": 71, "Ag 4d": 9, "Te 5s": 2, "the rest": 18}, "states_at_the_fermi_level_per_eV_per_atom_of_its_element": {"Ag 4d": 0.058, "Te 5s": 0.015, "Te 5p": 0.45}}, "ground_state": {"method": "r²SCAN+rVV10", "program": "our DFT code", "energy_above_hull_meV_per_atom": 107, "magnetic_order": "none"}, "notes_on_the_results": {"notes": ["Within 1.5 eV of the Fermi level the density of states, per eV and atom and averaged over about 0.1 eV, is highest (0.53) at −1.25 eV. Within 1.5 eV of the Fermi level it is lowest (0.25) at +1.35 eV.", "The remaining notes are on the crystal's structure and ground state.", "Another structure of this formula, a measured one (COD 9003495) in space group Pnma, lies 98 meV per atom below the crystal."]}, "run_times": {"this_property": ["Our DFT code, r²SCAN+rVV10 single point with density of states (4 atoms, 9×9×9 k-mesh, 17×17×17 k-mesh for the density of states): 29 s on 16 vCPUs (Intel Xeon)."]}}